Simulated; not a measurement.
{"formula": "Cr2SiB2", "space_group": "Cmmm", "property": "plasma frequency and Fermi velocity", "method": {"name": "r²SCAN", "program": "The DFT code and BoltzTraP2 26.3.1", "known_error": "In our tests on 28 metals, its plasma frequencies missed the measured ones by 13% in the median and were mostly too high, most of all in the magnets Fe and FeSn, at 1.7 and 2.6 times the measured."}, "notes": ["BoltzTraP2 interpolated the bands from 14273 irreducible k-points. The sums over the Fermi surface are at 300 K, without spin–orbit coupling. The plasma frequency is Drude's, unscreened. All electrons are taken to have one mean free path λ, which isn't calculated. Correlations that make electrons heavier are left out.", "The remaining notes are on the crystal's structure and ground state.", "r²SCAN puts the magnetic metals Cr, Fe and Co too low in energy beside many of their compounds, so one that has been made can seem unstable, most of all where that element is among its competing phases."], "values": {"plasma_frequency_eV": 3.06, "rms_fermi_velocity_1e5_m_per_s": 3.3, "resistivity_times_mean_free_path_1e-16_ohm_m2": 18.7, "lowest_plasma_frequency_eV": 2.35, "highest_plasma_frequency_eV": 3.96, "resistivity_times_mean_free_path_along_best_axis_1e-16_ohm_m2": 11.8, "resistivity_times_mean_free_path_along_worst_axis_1e-16_ohm_m2": 32.2}, "structure": {"cell": {"a": 2.899, "b": 10.392, "c": 2.903}, "sites": [["Cr", "4i", 0, 0.1389, 0], ["Si", "2c", 0.5, 0, 0.5], ["B", "4j", 0, 0.2957, 0.5]], "relaxed_in": "r²SCAN", "starting_structure": "a calculated one, made by putting other elements into a structure from the Materials Project or the Crystallography Open Database and relaxing it with the learned potential PET-OMat"}, "ground_state": {"method": "r²SCAN", "program": "dft", "energy_above_hull_meV_per_atom": 30, "magnetic_order": "none"}, "notes_on_the_results": {"notes": ["The plasma frequency is 3.96 eV along c, 2.63 along b and 2.35 along a, with a root mean square of 3.06. On their own k-mesh, these sums have 0.29 states per eV and atom at the Fermi level.", "The resistivity times λ is 11.8 × 10⁻¹⁶ Ω m² along c, 22.6 along b and 32.2 along a, with a harmonic mean of 18.7."]}, "run_times": {"this_property": ["r²SCAN single point with band energies, 6 runs (5 atoms, 1,080 k-points): from 9 s to 13 s (both of those: bands at 320 k-points) on 4 vCPUs (AMD EPYC), summing to 68 s.", "r²SCAN single point with band energies, 8 runs (5 atoms, 1,080 k-points): from 8 s (bands at 1,938 k-points) to 11 s (bands at 2,854 k-points) on 16 vCPUs (AMD EPYC), summing to 77 s.", "BoltzTraP2, band interpolation and Boltzmann transport, 3 runs (5 atoms, 4 bands): from 5 s (302 irreducible k-points) to 18 s (1,938 irreducible k-points) on 4 vCPUs (Intel Xeon), summing to 29 s.", "BoltzTraP2, band interpolation and Boltzmann transport, 2 runs (5 atoms, 4 bands): 88 s (5,336 irreducible k-points) and 17 min (14,273 irreducible k-points) on 32 vCPUs (AMD EPYC).", "Together these used 10 vCPU-hours."]}}